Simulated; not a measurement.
{"formula": "TiAl", "space_group": "P4/mmm", "property": "dilute substitutional solute", "of": {"solute": "Te"}, "method": {"name": "r²SCAN supercell, relaxed in a fixed cell and corrected for its strain", "program": "dft", "known_error": "In pure non-magnetic metals, plain r²SCAN missed 22 measured heats of solution by 0.13 eV on average and up to 0.5, 32 changes of volume by 0.6 Å³ and up to 3.8, with transition metals' the worst, and 18 bindings with a vacancy by 0.07 eV and up to 0.2, and all three heats at saturation were 0.3 to 0.7 eV too high; no compound was checked; no magnet was checked in this functional."}, "notes": ["One atom of Te took the place of one of Al or Ti in an antiferromagnetic supercell of 48 atoms that repeats every 9.4 Å, and the atoms were relaxed in the fixed cell. Each of two unlike sites was calculated.", "No site between the atoms was calculated. Each relaxation kept its starting symmetry, so a lower form with less would have been missed. Zero-point motion and the entropy of vibrations are left out."], "caution": "The crystal's structure or ground state is in some doubt; see the notes after the results.", "values": {"replaces": "Al", "heat_of_solution_from_its_element_eV": -0.17, "chemical_potential_of_the_replaced_atom_for_that_heat_from_its_element_eV": -0.74, "heat_of_solution_at_saturation_eV": 1.37, "change_of_volume_Å3_per_solute_atom": 5.9}, "structure": {"cell": {"a": 2.81, "c": 4.075}, "sites": [["Ti", "1a", 0, 0, 0], ["Al", "1d", 0.5, 0.5, 0.5]], "relaxed_in": "r²SCAN", "starting_structure": "a calculated one from the Materials Project"}, "ground_state": {"method": "r²SCAN", "program": "dft", "energy_above_hull_meV_per_atom": 0, "magnetic_order": "antiferromagnetic", "kind_of_order_is_decided_in_this_method": false}, "notes_on_the_results": {"notes": ["Its heat of solution on Al is −0.17 eV, counted from trigonal Te (space group P3_121), so dissolving it gives off heat. That is for the growth of the host that favours the solute most, with a chemical potential, counted from the element at 0 K, of −0.74 eV for Al, in equilibrium with solid Ti₃Al from the Materials Project. It would be 1.09 eV on Ti, in the growth that favours each. So those differences aren't site preferences. In a growth in which the host is poorest in Al, the Te prefers the site of Al to that of Ti by 1.48 eV. In a growth in which the host is poorest in Ti, the Te prefers the site of Al to that of Ti by 1.03 eV. At saturation the heat on Al is 1.37 eV, with chemical potentials, counted from the elements at 0 K, of −1.31 eV for Te and −0.52 eV for Al, in equilibrium with solid TiAl₂ from the Materials Project and solid Ti₅Te₄ from the Materials Project. The higher that is, the less dissolves.", "Relaxing moves the nearest atoms: 4 Al by 0.13 Å outwards on average; 8 Ti by 0.02 Å outwards on average. By the cell's stress and the host's bulk modulus, each atom of Te would swell the crystal by 5.9 Å³, or 36% of a mean atom's volume. For the fixed cell's strain, 0.01 eV has been taken off its energy there. The Te has next to no moment.", "With the Te on Ti, a check fails. It changes the moments of atoms over 5.7 Å away by up to 0.5 μB, so the supercell has left the crystal's magnetic state. That bears on no value, but does on any figure above for that site or pair.", "The remaining notes are on the crystal's structure and ground state.", "The magnetic order is undecided, since the lowest states are too close to rank with confidence. Only some starts reach its moments, and DFT often gives such a metal moments that the real one lacks, so this one's may not be real."]}, "run_times": {"this_property": ["Choice of a supercell: 3 s on 16 vCPUs (AMD EPYC).", "r²SCAN single point, 5 runs (spin-polarised): from 29 s (4 atoms, 2,520 k-points) to 10 min (48 atoms, 210 k-points) on 16 vCPUs (AMD EPYC), summing to 20 min.", "r²SCAN relaxation in a fixed cell, 4 runs (48 atoms, 3×3×3 k-mesh, spin-polarised): from 69 s (4 steps) to 2.3 min (6 steps) on 16 vCPUs (AMD EPYC), summing to 7.5 min.", "Together these used 7.2 vCPU-hours.", "Its runs, timed or not, include those on the perfect crystal, but not any shared ones behind its elements' energies and its competing phases."]}}